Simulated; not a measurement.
{"formula": "GeV4Te8", "space_group": "F-43m", "property": "band gap", "method": {"name": "HSE06, without phonons or spin–orbit coupling", "program": "dft", "known_error": "In our tests HSE06 left no gap in two magnets that are measured to have one of about 1 eV or more."}, "notes": ["The calculation keeps the crystal's symmetry, so it could miss a gap that needs orbitals or charges to order, or atoms to pair.", "The remaining notes are on the crystal's structure and ground state.", "r²SCAN+rVV10 can give a metal moments that are too large, or that the real one lacks, and can choose the wrong order."], "caution": "Some of these results are doubtful; see the notes after them.", "structure": {"cell": {"a": 11.119}, "sites": [["Ge", "4a", 0, 0, 0], ["V", "16e", 0.3918, 0.3918, 0.3918], ["Te", "16e", 0.1387, 0.1387, 0.1387], ["Te", "16e", 0.6301, 0.6301, 0.6301]], "relaxed_in": "r²SCAN+rVV10", "starting_structure": "a calculated one, made by putting other elements into a structure from the Materials Project or the Crystallography Open Database and relaxing it with the learned potential PET-OMat"}, "values": {"band_gap_eV": 0.0}, "ground_state": {"method": "r²SCAN+rVV10", "program": "dft", "energy_above_hull_meV_per_atom": 56, "band_gap_eV": 0.0, "band_gap_with_spin_orbit_eV": 0.0, "magnetic_order": "ferromagnetic", "kind_of_order_is_decided_in_this_method": false}, "notes_on_the_results": {"notes": ["It isn't counted as a half-metal in HSE06: the majority spin has a gap of 0.07 eV, but the Fermi level lies at or beyond its lower edge.", "HSE06's state is the lower of two that were found with the d or f orbitals filled differently, by 23 meV per atom.", "The remaining notes are on the crystal's structure and ground state.", "The magnetic order is undecided, since the lowest states are too close to rank with confidence."]}, "run_times": {"this_property": ["HSE06 single point with band energies (13 atoms, 4×4×4 k-mesh, bands at 5 k-points, spin-polarised): 5.4 min on 16 vCPUs (AMD EPYC).", "HSE06 single point with band energies (13 atoms, 4×4×4 k-mesh, bands at 5 k-points, spin-polarised): 11 min on 32 vCPUs (AMD EPYC).", "PBEsol+U single point, 6 runs (13 atoms, 2×2×2 k-mesh, spin-polarised): 6 to 18 s each on 4 vCPUs (AMD EPYC), summing to 74 s.", "PBEsol+U search for the lowest filling of the orbitals (13 atoms, 2×2×2 k-mesh, spin-polarised, light settings): 8 s on 4 vCPUs (AMD EPYC).", "Together these used 7.5 vCPU-hours."]}}